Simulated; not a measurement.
{"formula": "WMoO6", "space_group": "R3m", "property": "Seebeck coefficient against doping and temperature", "of": {"carriers": "holes"}, "method": {"name": "Boltzmann equation at a constant relaxation time, on HSE06's bands with spin–orbit coupling, as our own script fitted them to its levels and r²SCAN's", "program": "The DFT code and BoltzTraP2 26.3.1", "known_error": "In our only tests with gaps over 1 eV in r²SCAN, on three oxides and TiCoSb, whose gaps reach 2.2 eV, it fell short of all 14 measured coefficients, typically by a third."}, "notes": ["BoltzTraP2 interpolated the bands from 257 k-points that symmetry leaves distinct, and misses further points near the edges by about 2 meV.", "Each mass is that of one parabolic band with as many holes and the same conductivity or Seebeck coefficient.", "The values without an axis are for grains of all orientations side by side.", "While one sign of carrier conducts, the coefficient depends on how the relaxation time changes with energy, and not on its length. The second set of values has scattering in proportion to the density of states, which in doped crystals missed measurements by more, nearly always falling short, and sometimes had the wrong sign.", "Doping only moves the Fermi level in the static crystal's bands, which is crude at 10²¹ per cm³. Phonon drag and polarons are left out, and whether the crystal can be so doped or so heated isn't calculated.", "The remaining notes are on the crystal's structure and ground state.", "The gap in r²SCAN is typically 20 to 30% too narrow, by our tests."], "caution": "Some of these results are doubtful; see the notes after them.", "structure": {"cell": {"a": 5.403, "c": 13.37}, "sites": [["W", "3a", 0, 0, 0], ["Mo", "3a", 0, 0, 0.4995], ["O", "9b", 0.1656, 0.8344, 0.6045], ["O", "9b", 0.1663, 0.8337, 0.1048]], "relaxed_in": "r²SCAN", "starting_structure": "a calculated one from the Alexandria database"}, "values": {"net_doping_per_cm3": [1e+18, 1e+19, 1e+20, 1e+21], "seebeck_coefficient_microvolt_per_K": {"300 K": [754, 555, 358, 163], "600 K": [817, 618, 420, 222], "900 K": [850, 651, 453, 254]}, "seebeck_coefficient_with_scattering_by_density_of_states_microvolt_per_K": {"300 K": [682, 485, 298, 148], "600 K": [796, 598, 401, 212], "900 K": [839, 640, 442, 246]}, "seebeck_coefficient_by_axis_microvolt_per_K": {"a": {"300 K": [752, 554, 356, 162], "600 K": [816, 617, 419, 221], "900 K": [849, 651, 452, 254]}, "c": {"300 K": [757, 558, 361, 166], "600 K": [819, 620, 422, 224], "900 K": [851, 653, 454, 255]}}, "conductivity_over_relaxation_time_1e18_per_ohm_m_s": {"300 K": [0.015, 0.15, 1.6, 16], "600 K": [0.016, 0.16, 1.6, 16], "900 K": [0.016, 0.16, 1.6, 16]}, "conductivity_over_relaxation_time_by_axis_1e18_per_ohm_m_s": {"a": {"300 K": [0.016, 0.16, 1.6, 16], "600 K": [0.016, 0.16, 1.6, 16], "900 K": [0.016, 0.16, 1.6, 16]}, "c": {"300 K": [0.014, 0.14, 1.4, 15], "600 K": [0.015, 0.15, 1.5, 15], "900 K": [0.015, 0.15, 1.5, 15]}}, "fermi_level_below_the_valence_band_top_eV": {"300 K": [-0.15, -0.09, -0.03, 0.05], "600 K": [-0.36, -0.24, -0.12, 0.02], "900 K": [-0.58, -0.4, -0.22, -0.03]}, "conductivity_mass_in_electron_masses": {"300 K": [1.8, 1.8, 1.8, 1.8], "600 K": [1.8, 1.8, 1.8, 1.8], "900 K": [1.8, 1.8, 1.8, 1.8]}, "seebeck_mass_in_electron_masses": {"300 K": [7.5, 7.5, 7.5, 6.9], "600 K": [6.1, 6.1, 6.1, 5.8], "900 K": [5.3, 5.3, 5.2, 5.1]}, "highest_power_factor_over_relaxation_time_1e10_W_per_m_K2_s": {"300 K": 42, "600 K": 78, "900 K": 100}, "doping_at_that_power_factor_per_cm3": {"300 K": 1e+21, "600 K": 1e+21, "900 K": 1e+21}, "seebeck_coefficient_at_that_power_factor_microvolt_per_K": {"300 K": 163, "600 K": 222, "900 K": 254}, "gap_of_these_bands_eV": 3.17}, "ground_state": {"method": "r²SCAN", "program": "dft", "energy_above_hull_meV_per_atom": 23, "magnetic_order": "none"}, "notes_on_the_results": {"notes": ["The bands are r²SCAN's, corrected by a fit to HSE06's own levels at 52 k-points. Near the edges the fit misses a point that is left out of it by about 3 meV, on average.", "The bands have a gap of 3.17 eV, against a gap of 2.26 eV in r²SCAN with spin–orbit coupling.", "Within 0.3 eV of their top, the valence bands have maxima at Γ (one valley) and at Γ (one valley, shared by 2 bands, 0.04 eV lower).", "The highest power factor is sought among the dopings of 10¹⁷ to 10²¹ per cm³ that give the coefficient the carriers' own sign, and leave the Fermi level within 0.5 eV of the gap. At 300, 600 and 900 K it is still rising at one of those limits.", "The remaining notes are on the crystal's structure and ground state.", "Another structure of this formula, one from our own calculations in space group Pmn2_1, lies 19 meV per atom below the crystal."]}, "run_times": {"this_property": ["r²SCAN+SOC single point with band energies, 3 runs (8 atoms, 108 k-points): from 9 s (bands at 44 k-points) to 16 s (bands at 163 k-points) on 16 vCPUs (AMD EPYC), summing to 38 s.", "r²SCAN+SOC single point with band energies, 3 runs (8 atoms, 108 k-points): from 11 s (bands at 7 k-points) to 12 s (bands at 17 k-points) on 4 vCPUs (AMD EPYC), summing to 35 s.", "Gaussian-process model of a hybrid's correction to the bands, 3 runs: 2 to 3 s each on 4 vCPUs (AMD EPYC), summing to 7 s.", "HSE06+SOC single point with band energies, 2 runs (8 atoms, 4×4×4 k-mesh, light settings): 91 s (bands at 17 k-points) and 1.8 min (bands at 22 k-points) on 16 vCPUs (AMD EPYC).", "BoltzTraP2, band interpolation and Boltzmann transport (8 atoms, 16 bands, 257 irreducible k-points): 13 s on 4 vCPUs (AMD EPYC).", "BoltzTraP2, band interpolation and search for valleys (8 atoms, 16 bands, 257 irreducible k-points): 5 s on 4 vCPUs (AMD EPYC).", "Together these used 67 vCPU-minutes."]}}